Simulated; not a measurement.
{"material": "Au(001) on Ta₂C(01−11) (anti-CdI₂ structure)", "family": "metal films on conducting carbides and nitrides", "design": {"metal": "Au(001)", "substrate": "Ta2C(01-11)"}, "interface": "Au(001) on Ta₂C(01−11) (anti-CdI₂ structure)", "metal_structure": "fcc", "model": "A clean film on a clean face, at 0 K. It is strained to a common cell with at least six of its atoms to a layer, and never to a smaller one or a multiple of that, even where the two lattices match, so it usually meets the face at many different sites. The work of adhesion is the work to part them, or twice the metal's surface energy if that is less. The contact angle follows from it by the Young–Dupré equation.", "method": "r²SCAN+rVV10 with PAW at 450 eV, in the DFT code. The learned potential PET-MAD searched for the face's reconstruction and the film's placing, and DFT relaxed the lowest that it found, with the ceramic's lower half held and the film's outer layers rigid. There is no dipole correction. Each material's crystal and surface energy, and an insulator's band edges, were calculated once beforehand, and aren't among this design's timed runs.", "check_against_measurements": {"summary": "The work of adhesion was compared with published wetting, mostly read at second hand (Samsonov 1980, Xiao 1996, Nicholas 1998, Frage 2002, and others). Nearly all is of liquid drops, whose works were divided by 0.78, the median ratio of the liquids' measured tensions to the calculated surface energies. Only six pairs on these crystals were scored, too few for a verdict. Changes between Ag, Cu, Co and Ni on TiN were 0.89 J/m² off, against 1.68 for predicting none. The one change of substrate was 2.7 J/m² off, against a single doubtful angle for Co on ZrN, so the least change is supported only for a change of metal. On TiN and TiC, Ag, Cu, Co and Sn came out 0.5 to 1.2 J/m² too high. Pairs that reacted in the laboratory or were disputed were left out, though some are allowed here, such as Co on TiC. The angle was not scored, and the height is unchecked. Those six are all on the rock salt structure. Two that were found later, Cu on Mo₂C and Ag on Ti₂SnC, were missed by 0.1 and 0.2 J/m². The second was calculated to wet fully, so its value is just twice silver's surface energy. The other structures are unchecked, as are films of Sb, Bi and compounds.", "properties": {"work of adhesion": {"bar": "missed, with an error in a change of 1.30 J/m² where at most 0.45 was allowed, on 4 independent changes where 8 were needed", "least_change_taken_as_resolved": "1.5 J/m²"}}}, "caution": "Some of these results are doubtful; see the notes after them.", "work_of_adhesion_J_per_m2": 2.79, "work_to_part_J_per_m2": 3.33, "work_to_part_before_sides_relax_J_per_m2": 3.83, "work_to_part_by_PET_MAD_J_per_m2": 2.81, "given_back_as_sides_relax_J_per_m2": {"film": 0.34, "ceramic": 0.16}, "contact_angle_degrees": 0, "metal_surface_energy_J_per_m2": 1.39, "ceramic_surface_energy_mean_of_both_faces_J_per_m2": 3.0, "first_layer_above_highest_ceramic_atom_angstrom": 2.0, "first_layer_to_nearest_ceramic_atom": {"Au–Ta": {"least_angstrom": 2.73, "mean_angstrom": 2.89, "film_atoms": 8, "film_atoms_near_the_least": 8, "near_means_within_angstrom": 0.35}, "Au–C": {"least_angstrom": 2.22, "mean_angstrom": 2.88, "film_atoms": 8, "film_atoms_near_the_least": 4, "near_means_within_angstrom": 0.35}}, "in_the_top_angstrom_of_a_cell_of_the_bare_face": "1 C and 2 Ta", "area_angstrom2": 69.7, "film_principal_strains": [0.0399, -0.003], "angle_as_laid_between_film_shortest_in_plane_bond_and_face_shortest_repeat_degrees": 13.6, "k_mesh": [5, 2, 1], "crystals": ["Ta₂C is indexed in P-3m1, with a = 3.103 Å, c = 4.933 Å, as DFT relaxed it. It started from the Crystallography Open Database's entry 8101059, which PET-MAD relaxed first."], "structure_relaxed_by_PET_MAD": {"cell_angstrom": [[1.551, 5.617, 0.0], [-10.86, 5.617, 0.0], [0.0, 0.0, 26.817]], "elements": ["Ta", "Ta", "Ta", "Ta", "C", "C", "C", "C", "Ta", "Ta", "Ta", "Ta", "Ta", "Ta", "Ta", "Ta", "C", "C", "C", "C", "Ta", "Ta", "Ta", "Ta", "Ta", "Ta", "Ta", "Ta", "C", "C", "C", "C", "Ta", "Ta", "Ta", "Ta", "Ta", "Ta", "Ta", "Ta", "C", "C", "C", "C", "Ta", "Ta", "Ta", "Ta", "Au", "Au", "Au", "Au", "Au", "Au", "Au", "Au", "Au", "Au", "Au", "Au", "Au", "Au", "Au", "Au", "Au", "Au", "Au", "Au", "Au", "Au", "Au", "Au", "Au", "Au", "Au", "Au", "Au", "Au", "Au", "Au"], "positions_angstrom": [[-6.205, 6.671, 5.564], [-3.102, 6.671, 5.564], [-9.308, 6.671, 5.564], [-1.551, 1.054, 5.564], [-7.757, 8.163, 5.5], [-4.654, 8.163, 5.5], [0.0, 2.546, 5.5], [-3.103, 2.546, 5.5], [-7.757, 4.025, 5.847], [-4.654, 4.025, 5.847], [-9.308, 9.642, 5.847], [-1.551, 4.025, 5.847], [-7.757, 7.942, 7.819], [-4.654, 7.942, 7.819], [-0.0, 2.325, 7.819], [-3.103, 2.325, 7.819], [-6.206, 9.474, 7.987], [-4.654, 3.856, 7.987], [-9.308, 9.474, 7.987], [-1.551, 3.856, 7.987], [-9.308, 5.385, 8.174], [-6.206, 5.385, 8.174], [-0.0, 5.385, 8.174], [-3.103, 5.385, 8.174], [-6.205, 9.238, 10.196], [-4.658, 3.619, 10.196], [-9.308, 9.242, 10.187], [-1.555, 3.623, 10.186], [-9.304, 5.157, 10.377], [-6.204, 5.15, 10.39], [-0.001, 5.157, 10.373], [-3.108, 5.15, 10.387], [-7.752, 6.684, 10.511], [-4.66, 6.68, 10.52], [-0.001, 1.068, 10.496], [-1.564, 6.68, 10.507], [-9.302, 5.001, 12.539], [-6.211, 4.985, 12.564], [-0.003, 4.993, 12.525], [-3.11, 4.976, 12.555], [-7.744, 6.484, 12.728], [-4.657, 6.468, 12.73], [0.015, 0.878, 12.693], [-1.551, 6.473, 12.71], [-6.193, 7.95, 12.934], [-3.104, 7.93, 12.924], [-9.276, 7.963, 12.879], [-1.546, 2.331, 12.874], [-4.787, 6.236, 15.084], [-4.583, 9.182, 14.953], [-7.667, 9.284, 14.933], [-10.757, 9.175, 14.866], [-12.572, 11.735, 15.037], [-7.888, 6.386, 15.073], [-9.478, 11.868, 14.945], [-12.342, 14.71, 14.914], [-3.992, 4.559, 17.244], [-3.164, 7.387, 17.135], [-6.168, 7.91, 17.102], [-9.135, 8.52, 17.175], [-12.004, 9.51, 17.227], [-5.287, 10.69, 17.248], [-8.167, 11.296, 17.224], [-11.035, 12.304, 17.229], [-5.028, 6.22, 19.267], [-4.253, 9.029, 19.267], [-7.162, 9.731, 19.267], [-10.071, 10.433, 19.267], [-12.98, 11.136, 19.267], [-7.937, 6.923, 19.267], [-9.295, 13.242, 19.267], [-12.204, 13.944, 19.267], [-3.962, 4.465, 21.317], [-3.186, 7.274, 21.317], [-6.095, 7.976, 21.317], [-9.004, 8.678, 21.317], [-11.913, 9.38, 21.317], [-5.319, 10.784, 21.317], [-8.228, 11.486, 21.317], [-11.137, 12.189, 21.317]]}, "structure_relaxed_by_DFT": {"cell_angstrom": [[1.551, 5.617, 0.0], [-10.86, 5.617, 0.0], [0.0, 0.0, 26.817]], "elements": ["Ta", "Ta", "Ta", "Ta", "C", "C", "C", "C", "Ta", "Ta", "Ta", "Ta", "Ta", "Ta", "Ta", "Ta", "C", "C", "C", "C", "Ta", "Ta", "Ta", "Ta", "Ta", "Ta", "Ta", "Ta", "C", "C", "C", "C", "Ta", "Ta", "Ta", "Ta", "Ta", "Ta", "Ta", "Ta", "C", "C", "C", "C", "Ta", "Ta", "Ta", "Ta", "Au", "Au", "Au", "Au", "Au", "Au", "Au", "Au", "Au", "Au", "Au", "Au", "Au", "Au", "Au", "Au", "Au", "Au", "Au", "Au", "Au", "Au", "Au", "Au", "Au", "Au", "Au", "Au", "Au", "Au", "Au", "Au"], "positions_angstrom": [[-6.205, 6.671, 5.564], [-3.102, 6.671, 5.564], [-9.308, 6.671, 5.564], [-1.551, 1.054, 5.564], [-7.757, 8.163, 5.5], [-4.654, 8.163, 5.5], [0.0, 2.546, 5.5], [-3.103, 2.546, 5.5], [-7.757, 4.025, 5.847], [-4.654, 4.025, 5.847], [-9.308, 9.642, 5.847], [-1.551, 4.025, 5.847], [-7.757, 7.942, 7.819], [-4.654, 7.942, 7.819], [-0.0, 2.325, 7.819], [-3.103, 2.325, 7.819], [-6.206, 9.474, 7.987], [-4.654, 3.856, 7.987], [-9.308, 9.474, 7.987], [-1.551, 3.856, 7.987], [-9.308, 5.385, 8.174], [-6.206, 5.385, 8.174], [0.0, 5.385, 8.174], [-3.103, 5.385, 8.174], [-6.203, 9.238, 10.169], [-4.658, 3.618, 10.169], [-9.305, 9.242, 10.158], [-1.555, 3.621, 10.16], [-9.302, 5.164, 10.347], [-6.203, 5.157, 10.36], [-0.0, 5.163, 10.342], [-3.107, 5.156, 10.357], [-7.748, 6.693, 10.491], [-4.658, 6.689, 10.503], [0.002, 1.076, 10.481], [-1.561, 6.689, 10.488], [-9.3, 4.997, 12.486], [-6.212, 4.982, 12.511], [-0.007, 4.986, 12.474], [-3.116, 4.97, 12.503], [-7.744, 6.471, 12.716], [-4.657, 6.455, 12.722], [0.012, 0.862, 12.672], [-1.556, 6.456, 12.696], [-6.194, 7.942, 12.917], [-3.104, 7.924, 12.904], [-9.278, 7.952, 12.863], [-1.549, 2.322, 12.863], [-4.789, 6.21, 15.03], [-4.581, 9.18, 14.91], [-7.657, 9.3, 14.895], [-10.743, 9.179, 14.807], [-12.543, 11.713, 14.965], [-7.897, 6.382, 15.01], [-9.473, 11.86, 14.871], [-12.343, 14.716, 14.866], [-4.006, 4.554, 17.154], [-3.157, 7.377, 17.014], [-6.171, 7.901, 17.011], [-9.143, 8.572, 17.11], [-12.032, 9.526, 17.117], [-5.289, 10.698, 17.147], [-8.142, 11.341, 17.11], [-11.021, 12.305, 17.119], [-5.035, 6.219, 19.117], [-4.259, 9.028, 19.117], [-7.168, 9.73, 19.117], [-10.077, 10.432, 19.117], [-12.986, 11.134, 19.117], [-7.944, 6.922, 19.117], [-9.301, 13.241, 19.117], [-12.21, 13.943, 19.117], [-3.968, 4.464, 21.167], [-3.192, 7.273, 21.167], [-6.101, 7.975, 21.167], [-9.01, 8.677, 21.167], [-11.919, 9.379, 21.167], [-5.326, 10.783, 21.167], [-8.235, 11.485, 21.167], [-11.144, 12.188, 21.167]]}, "work_of_adhesion_is_capped": "The calculated work to part is larger than the metal's own work of cohesion, so the work of adhesion is the latter. The work to part is the interface's, and a margin of under about 0.1 J/m² doesn't settle which would break first.", "notes_on_the_results": {"warnings": ["The first layer's atoms have moved sideways against one another by 0.8 Å in rms, so that layer has turned or rearranged under the rest of the film, and the results are for that structure. In PET-MAD this placing takes 2.81 J/m² to part, against a median of 2.81 for all 16."]}, "run_times": ["search of a film's placings with PET-MAD (80 atoms): 86 s on 16 vCPUs (AMD EPYC).", "r²SCAN+rVV10 relaxation of a slab, 5 runs (32 to 80 atoms): 22 to 2,079 s each on 16 vCPUs (AMD EPYC, Intel Xeon)."]}